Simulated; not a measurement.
{"formula": "SiBr2Cl2", "space_group": "C2/c", "property": "effective masses", "method": {"name": "r²SCAN+rVV10 without spin–orbit coupling or phonons, as the bare bands' conductivity masses, averaged over each edge's carriers at 300 K", "program": "The DFT code and BoltzTraP2 26.3.1"}, "notes": ["A carrier's mass is the harmonic mean over directions.", "The distance to the next band is the least at one k-point, among the states within 0.1 eV of the edge.", "Values are capped at 50 mₑ. A heavier mass is only rough, and the interpolation's noise can make it far too light.", "Coordinates of k are in the reciprocal axes of the conventional cell.", "The remaining notes are on the crystal's structure and ground state.", "In a crystal of molecules, the gap in r²SCAN+rVV10 was typically 35 to 45% narrower than by G₀W₀ in our tests."], "caution": "Some of these results are doubtful; see the notes after them.", "structure": {"cell": {"a": 11.553, "b": 5.479, "c": 10.792, "beta": 117.02}, "sites": [["Si", "4e", 0, 0.2215, 0.25], ["Br", "8f", 0.1236, 0.0079, 0.9271], ["Cl", "8f", 0.1135, 0.4354, 0.1963]], "relaxed_in": "r²SCAN+rVV10", "starting_structure": "a calculated one, made by putting other elements into a structure from the Materials Project or the Crystallography Open Database and relaxing it with the learned potential PET-OMat"}, "values": {"electron_mass_mₑ": 0.82, "electron_masses_by_direction_mₑ": {"at 6° from [101]": 0.55, "along b": 1.0, "at 2° from [10−1]": 1.2}, "electron_density_of_states_mass_mₑ": 0.79, "effective_density_of_conduction_states_at_300_K_per_cm3": 1.8e+19, "conduction_bottom_at": "Γ", "distance_to_the_next_conduction_band_eV": 0.54, "hole_mass_mₑ": 4.3, "hole_masses_by_direction_mₑ": {"along [101]": 2.8, "along b": 3.0, "at 4° from [10−1]": "over 50"}, "hole_density_of_states_mass_mₑ": 7.9, "effective_density_of_valence_states_at_300_K_per_cm3": 5.6e+20, "valence_top_at": "zone-boundary point k = (0.5, 0.5, −0.5)", "distance_to_the_next_valence_band_eV": 0.04}, "ground_state": {"method": "r²SCAN+rVV10", "program": "dft", "energy_above_hull_meV_per_atom": 9, "magnetic_order": "none"}, "notes_on_the_results": {"notes": ["Holes, whose edge lies at the zone-boundary point k = (0.5, 0.5, −0.5): 2.79 mₑ along [101], 2.99 along b and 130 at 4° from [10−1], with a harmonic mean of 4.28. Their density-of-states mass, with all bands and valleys, is 7.93 mₑ. At the edge's own wavevector, the next band lies 0.21 eV lower. Among the states within 0.1 eV of the edge, that vertical distance falls to about 0.04 eV.", "The remaining notes are on the crystal's structure and ground state.", "The crystal's relaxation moved far from the starting structure."], "on_the_method": {"known_error": "We have no test on crystals of molecules or on bands as narrow as its holes', whose masses depend strongly on the functional, and whose real carriers often hop as small polarons."}}, "run_times": {"this_property": ["r²SCAN+rVV10 single point with band energies, 5 runs (10 atoms, 30 k-points): from 7 s (bands at 320 k-points) to 16 s (bands at 303 k-points) on 16 vCPUs (Intel Xeon), summing to 51 s.", "r²SCAN+rVV10 single point with band energies (10 atoms, 30 k-points, bands at 1 k-point): 8 s on 4 vCPUs (Intel Xeon).", "BoltzTraP2, band interpolation and Boltzmann transport (10 atoms, 7 bands, 568 irreducible k-points): 7 s on 4 vCPUs (Intel Xeon).", "Together these used 15 vCPU-minutes."]}}